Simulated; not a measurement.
{"formula": "C2O5F2", "space_group": "P4_12_12", "property": "relaxed structure and formation energy", "method": {"name": "r²SCAN+rVV10", "program": "dft", "known_error": "On crystals of molecules or chains in our tests, it missed measured formation enthalpies by 0.07 eV per atom and volumes by 3% on average. Its competing phases and elements may have used any of our builds. Put on one zero, their energies agreed within 0.13 meV per atom in nine of ten, but about one magnetic run in fifty ended in another state."}, "notes": ["A learned potential took the relaxation's first steps, and DFT finished it. No distortion of lower symmetry was looked for, except any that an order of spins or orbitals brings, so the crystal may be unstable against one.", "The hull is built from a list of measured and predicted phases of these elements, in the same method. Most of those were relaxed by a learned potential and then loosely by DFT, which in a few left the potential's cell as it was.", "The cohesive energy is relative to free atoms, and not to free molecules.", "A label such as O1 counts that element's sites, in the structure's order.", "The formation energy is relative to graphite, O₂ molecules and F₂ molecules.", "Our list of phases has no other structure of this formula, so none was compared.", "In a crystal of molecules, the gap in r²SCAN+rVV10 was typically 35 to 45% narrower than by G₀W₀ in our tests."], "values": {"formation_energy_eV_per_atom": -0.986, "energy_above_hull_meV_per_atom": 286, "cohesive_energy_eV_per_atom": 4.48, "band_gap_eV": 5.35, "gap_is_direct": false, "least_direct_gap_eV": 5.39, "density_g_per_cm3": 2.23, "volume_Å3_per_atom": 11.78, "magnetic_order": "none", "dimensions_of_bonding": 0, "is_polar": false, "nearest_neighbours_Å": {"C–O": 1.18, "C–F": 1.32, "O–O": 1.42}, "neighbours": {"C": "2 O at 1.18 and 1.36 Å and 1 F at 1.32 Å", "O1": "2 O at 1.42 Å (104° apart)", "O2": "1 C at 1.36 Å and 1 O at 1.42 Å (C–O–O 109°)", "O3": "1 C at 1.18 Å", "F": "1 C at 1.32 Å"}, "lowest_mixture_of_other_formulas": [{"formula": "CO2", "space_group": "Pa-3", "share_of_atoms": 0.5, "formation_energy_eV_per_atom": -1.384, "structure_is_from": "the Materials Project"}, {"formula": "CF4", "space_group": "C2/c", "share_of_atoms": 0.278, "formation_energy_eV_per_atom": -2.036, "structure_is_from": "the Materials Project"}, {"formula": "O2", "space_group": "C2/m", "share_of_atoms": 0.222, "formation_energy_eV_per_atom": -0.068, "structure_is_from": "the Materials Project"}], "energy_above_that_mixture_meV_per_atom": 286}, "structure": {"cell": {"a": 5.997, "c": 11.788}, "sites": [["C", "8b", 0.2004, 0.2644, 0.204], ["O", "4a", 0.6455, 0.6455, 0], ["O", "8b", 0.0797, 0.165, 0.2872], ["O", "8b", 0.1427, 0.3352, 0.1153], ["F", "8b", 0.0952, 0.7711, 0.0056]], "relaxed_in": "r²SCAN+rVV10", "before_relaxation": {"source": "a calculated one from the Materials Cloud three-dimensional crystals database, as copied in the data set Massive Atomic Diversity", "space_group": "P4_12_12", "cell": {"a": 6.273, "c": 12.795}, "sites": [["C", "8b", 0.1924, 0.2553, 0.2074], ["O", "4a", 0.6395, 0.6395, 0], ["O", "8b", 0.0762, 0.1595, 0.2845], ["O", "8b", 0.1389, 0.3215, 0.1247], ["F", "8b", 0.111, 0.7642, 0.0032]]}}, "notes_on_the_results": {"notes": ["The strongest bonds, judged by their lengths, form separate C₂O₅F₂ groups, and the shortest contact between those is F–F at 2.75 Å.", "No moments survive from a start with parallel spins.", "The band gap is indirect, from a point near k = (0.25, 0.25, 0) to a point near k = (0.44, 0.44, 0). At their nearest, the two edges' k-points lie 0.28 Å⁻¹ apart. The least direct gap lies at a point near k = (0.38, 0.38, 0). Here k is in the reciprocal axes of the conventional cell."]}, "run_times": {"relaxation_and_ground_state": ["The learned potential PET-MAD, first guess at the structure, which DFT may not use (36 atoms): 22 s on 4 vCPUs (AMD EPYC).", "r²SCAN+rVV10 single point (36 atoms, 32 k-points, spin-polarised): 21 s on 4 vCPUs (Intel Xeon 6975P-C).", "r²SCAN+rVV10 relaxation, 2 runs (36 atoms): 61 s (100 k-points, 2 steps) and 83 s (32 k-points, 13 steps) on 4 vCPUs (Intel Xeon).", "r²SCAN+rVV10 single point with band energies, 2 runs (36 atoms, 32 k-points): 21 s (bands at 19 k-points) and 58 s (bands at 26 k-points) on 4 vCPUs (Intel Xeon).", "Together these used 18 vCPU-minutes."]}}